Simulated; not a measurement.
{"fragment": "Al(CH3)3", "formula": "AlC3H9", "covered_by": "PF3*, 2 in the cell, or 1.9 a nm²", "face": "RuAl(100)", "about": "Part of a network of reactions for the thermal atomic layer deposition of RuAl on itself. The slab was cut from the crystal at rev-vdW-DF2's lattice (a = 2.993 Å), and is 8.8 Å thick, with its lowest 57% of atoms held and Al outermost. In rev-vdW-DF2 it had the lowest surface energy of 8 endings of 5 low-index faces that aren't polar, each in its smallest cell, at chemical potentials midway between those of the film's equilibria with its two neighbouring solids. In rev-vdW-DF2's tests of this slab with Cl, CO and an adatom, a finer k-mesh than the energies' moved an energy of adsorption by up to 0.02 eV (0.9%), a wider cell (where the site was the same) by 0.02 eV (0.9%), and more held layers by 0.02 eV (1.2%), where the percentages are of those energies' mean size.", "method": "Plane-wave PAW DFT in our DFT code. rev-vdW-DF2 made the structures and vibrations, from starts that learned potentials proposed, and r²SCAN+rVV10, optB88-vdW and RPBE are single points on those structures. optB88-vdW is close kin to rev-vdW-DF2, so their agreement shows little. RPBE has no dispersion, so it binds large fragments too weakly, to the slab and to each other. A star marks what is adsorbed. Energies are electronic, with no zero-point energy unless they say so. PET-MAD ran with D3 dispersion. The slab is Al48Ru36, with its lowest 48 atoms held, in a cell of 1.07 nm² by 27.5 Å, with a dipole correction. Its k-mesh is 2×2 shifted for structures and 3×3 for energies, which are extrapolated from a Gaussian smearing of 0.2 eV. Each energy had a search for lower electronic states. rev-vdW-DF2's also tested for a magnet, and the other methods have spin only where it found one. In a bond or a structure the slab's atoms are marked (s) and the layer's (l), and z is from the slab's highest atom under the layer alone. Atoms count as bonded within 1.22 times the sum of their covalent radii plus 0.1 Å, and hollows of different stacking aren't told apart. Wavenumbers are with the slab held still, so by the reduced mass the stretch of a bond to one of its atoms is too low, by up to about half where that atom is much the lighter. The layer is held still too, so the stretch of a heavy atom's bond to one of its light atoms can be several times too low. The layer's copies are spectators, and whatever the equation names is added to them. Every structure has that same count, which stay whole on the slab but are arranged anew, and its energy is taken against the layer alone, as its own search arranged it, which needn't be the lowest way. What is added can squeeze the spectators into the rest of a small cell, which can cost more than on a wide face at this coverage. Only a metal atom that is added, bare or in a complex, may bond to spectators, and not if one of its ligands is their like. Any other bond to one counts as another species, and so as another step. Whether such a layer would form, or last at a process's temperature, isn't tested here.", "the_layer_alone_in_rev-vdW-DF2": {"copies_by_their_bonds": {"F to 1 Al (×2); P to 4 Al": 2}}, "known_errors": ["Against 9 binding energies of H, O and small molecules on Ru, Rh and Ir, derived from measurements, the mean absolute error was 0.33 eV (29% of the mean size) in rev-vdW-DF2, 0.49 (43%) in r²SCAN+rVV10, 0.33 (29%) in optB88-vdW and 0.29 (25%) in RPBE. In rev-vdW-DF2, all of them were too strong. RPBE's error is mostly that of NH₃ and two alkanes, which it binds too weakly or not at all. In rev-vdW-DF2, 7 differences between them of over 0.2 eV (0.61 on average) were 25% off, and 100% had the right sign. So rev-vdW-DF2 missed our pass mark (0.2 eV and 25%, with differences under 50% off and 85% right in sign). Trends between faces are barely tested. No measured case had a halogen, a precursor or a large ligand, or was on Mo or a compound.", "In all 26 whole reactions that were checked against tabulated enthalpies (of metal halides, carbonyls and RuO₄), all four methods put the way from the gaseous precursor to the film too far uphill, by a mean 1.6 to 1.9 eV a molecule (47% to 57% of the mean size). Their spread doesn't show this error, and how it's shared among the steps is unknown.", "That check is of clean faces. Among spectators only two values were checked, water's binding among O on Ru and CO's barrier to burning among O on Rh (with 0.44 of a layer, against the measured 0.5), and the mean absolute error was 0.18 eV (20% of the mean size) in rev-vdW-DF2, 0.33 (37%) in r²SCAN+rVV10, 0.18 (21%) in optB88-vdW and 0.27 (30%) in RPBE. These are too few for a pass.", "A lower arrangement may exist. A fragment that is no step's reactant has seldom had such a start.", "Of 161 random states and tops on covered faces, a search twice as long from another seed found one lower by over 0.1 eV for 29 (18%), by 1.12 eV at most, and only a higher one for 25. It found one for 1 of the 2 that had none.", "In 14 random cases with no spin in the narrower cells, VASP's r²SCAN+rVV10 gave the saddles' heights over their two ends within 0.008 eV of this program's on average (1.0% of their mean size), and 0.04 eV at worst."], "search": "The learned potential PET-MAD relaxed 56 starts, and then 32 changes to the lowest. The starts brought the free molecule down onto the layer or into a hole in it, or took its poses from the clean face, so a lower form may lie behind a barrier. Some were set aside, as a spectator broke up (28 starts). Another learned potential relaxed the lowest again. DFT relaxed 6 of the proposed structures.", "reaction": "Al(CH3)3(g) → Al(CH3)3*", "its_energy_eV": {"covered": {"rev-vdW-DF2": -1.74, "r²SCAN+rVV10": -1.97, "optB88-vdW": -1.77, "RPBE": -0.62, "range": "1.35 eV, 89% of their mean size (0.23 eV without RPBE)", "signs": "agree"}, "clean": {"rev-vdW-DF2": -1.49, "r²SCAN+rVV10": -1.71, "optB88-vdW": -1.47, "RPBE": -0.55}}, "rise_from_the_clean_face_eV": {"rev-vdW-DF2": -0.25, "r²SCAN+rVV10": -0.26, "optB88-vdW": -0.3, "RPBE": -0.07, "range": "0.23 eV, 105% of their mean size (0.05 eV without RPBE)", "signs": "agree"}, "entrance": "PET-MAD pressed the molecule through the layer onto the slab and lifted it off in several ways, and DFT relaxed only the highest point of the lowest one or two, with the height of its centre held and springs that keep its bonds from stretching far, which can raise it. A point whose layer then moved by over 0.8 Å is passed over, so the easiest way in may be lower. It lay 3.1 Å from the slab, and at -0.36 eV against the free molecule in rev-vdW-DF2. So no clear barrier over the gas was seen, but the potential may hide one further in.", "in_rev-vdW-DF2": {"bonded": "Al to 4 Al and 1 Ru; C to 1 Al (×2)", "bonded_on_the_clean_face": "Al to 4 Al and 1 Ru; C to 1 Al (×2)", "bonds_to_the_slab_Å": {"Al1–Al(s)": [2.62, 2.62, 3.02, 3.02], "Al1–Ru(s)": [2.64], "C2–Al(s)": [2.18], "C6–Al(s)": [2.21]}, "own_bonds_Å": {"Al1–C2": 2.2, "Al1–C6": 2.14, "Al1–C10": 1.98}, "bader_charge_e": -0.24, "bader_charges_e": {"Al1": 2.11, "C2": -0.9, "C6": -0.91, "C10": -0.72}, "work_function_eV": {"the_layer_alone": 5.1, "with_it": 4.78}, "wavenumbers_cm-1": "71 79 113 131 145 181 195 202 222 239 270 319 398 422 520 552 603 618 652 660 672 1190 1207 1219 1380 1382 1389 1391 1396 1404 2900 2906 2919 2946 2949 2987 2995 3001 3003", "to_the_nearest_spectators_Å": ["H12–P(l) 3.09", "H11–P(l) 3.16"], "structure_Å": "Al1 0.00 0.00 1.64; C2 2.09 0.34 2.22; H3 2.36 1.39 2.41; H4 3.03 -0.24 2.19; H5 1.64 -0.03 3.16; C6 -0.71 1.93 2.25; H7 -0.72 3.01 2.03; H8 0.00 1.87 3.10; H9 -1.72 1.69 2.63; C10 -0.71 -1.20 3.05; H11 0.08 -1.87 3.42; H12 -1.55 -1.84 2.75; H13 -1.05 -0.59 3.91; Ru(s) -0.18 -0.27 -0.99; Al(s) -0.64 1.97 0.03; Al(s) 2.07 0.18 0.05; Al(s) -2.44 -0.69 -0.01; Al(s) 0.30 -2.52 0.00; P(l) -4.40 -1.12 1.78; P(l) 0.64 -4.51 1.78"}, "notes_on_the_results": {"doubts": ["In rev-vdW-DF2 3 of 6 starts of Al(CH3)3* didn't stay as they were. The lowest of those bonded to a spectator, or changed or pushed off one, 0.06 eV above the given state."]}, "run_times": ["a search for a fragment's layers with the learned potential PET-MAD (100 atoms): 693 s on 16 vCPUs (AMD EPYC).", "anneals by molecular dynamics, and relaxations with a learned potential, and not DFT (92 atoms): 126 s on one shared H100.", "relaxations with a learned potential, and not DFT, 2 runs (92 to 105 atoms): 1 to 2 s each on one shared H100.", "rev-vdW-DF2 relaxation of a slab in our DFT code, 11 runs (92 to 105 atoms): 71 to 442 s each on 16 vCPUs (AMD EPYC, Intel Xeon).", "rev-vdW-DF2 single point on a slab in our DFT code, with a search for lower electronic states, 7 runs (92 to 105 atoms): 23 to 609 s each on 16 vCPUs (AMD EPYC, Intel Xeon).", "a search for a fragment's poses with the learned potential PET-MAD (97 atoms): 335 s on 16 vCPUs (AMD EPYC).", "a search for a fragment's poses among spectators with the learned potential PET-MAD (105 atoms): 1,024 s on 16 vCPUs (AMD EPYC).", "r²SCAN+rVV10 single point on a slab in our DFT code, with a search for lower electronic states, 4 runs (92 to 105 atoms): 137 to 319 s each on 16 vCPUs (AMD EPYC, Intel Xeon).", "optB88-vdW single point on a slab in our DFT code, with a search for lower electronic states, 4 runs (92 to 105 atoms): 46 to 81 s each on 16 vCPUs (AMD EPYC, Intel Xeon).", "RPBE single point on a slab in our DFT code, with a search for lower electronic states, 4 runs (92 to 105 atoms): 28 to 176 s each on 16 vCPUs (AMD EPYC, Intel Xeon).", "rev-vdW-DF2 force constants of an adsorbate by finite differences in our DFT code, 3 runs (105 atoms): 456 to 722 s each on 16 vCPUs (Intel Xeon).", "rev-vdW-DF2 relaxation with a molecule's height held in our DFT code, with the learned potential PET-MAD choosing the steps, 2 runs (105 atoms): 136 to 156 s each on 16 vCPUs (AMD EPYC)."]}